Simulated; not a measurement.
{"formula": "In3Sb", "space_group": "Pmmm", "property": "electric field gradients and quadrupole couplings", "method": {"name": "r²SCAN+rVV10", "program": "dft", "known_error": "In our tests on 74 crystals, 83 quadrupole couplings of various elements lay typically 10% from the measured ones, and within 25% four times in five, though small ones can be far off."}, "notes": ["The gradients are for atoms at rest. Vzz is the tensor's principal value of largest size. A coupling is the size of eQVzz/h, for the isotope's tabulated quadrupole moment Q (Stone, IAEA, INDC(NDS)-0833, 2021). A site's number counts its element's sites in the structure's order.", "Spin–orbit coupling is left out, which can move the gradients at and beside In and Sb. In our tests it moved some heavy elements' by next to nothing, and Bi's in Bi₂Se₃ by over half."], "caution": "Some of these results are doubtful; see the notes after them.", "values": {"sites": {"In1": {"Vzz_1e21_V_per_m2": 3.11, "asymmetry": 0.81, "isotope": "115In", "quadrupole_coupling_size_MHz": 58.0, "highest_NQR_line_MHz": 9.14}, "In2": {"Vzz_1e21_V_per_m2": null}, "Sb": {"Vzz_1e21_V_per_m2": 15.3, "asymmetry": 0.19, "Vzz_axis": "along a (towards a neighbouring Sb)", "isotope": "121Sb", "quadrupole_coupling_size_MHz": 201, "highest_NQR_line_MHz": 59.8}}}, "structure": {"cell": {"a": 3.371, "b": 4.001, "c": 7.891}, "sites": [["In", "1a", 0, 0, 0], ["In", "2t", 0.5, 0.5, 0.2561], ["Sb", "1c", 0, 0, 0.5]], "relaxed_in": "r²SCAN+rVV10", "starting_structure": "a calculated one from the Alexandria database"}, "ground_state": {"method": "r²SCAN+rVV10", "program": "dft", "energy_above_hull_meV_per_atom": 145, "magnetic_order": "none"}, "notes_on_the_results": {"notes": ["In 10²¹ V/m², Vzz comes out as +0.65 (asymmetry 0.19) at In2. That isn't given as a value, since it changes much with the k-points.", "By Löwdin's projections, Sb's p orbital along the axis of Vzz holds 0.97 electrons, and the two across it 1.10 each on average. These counts move charge from anions to cations, so they compare only between sites with like neighbours, and to about 0.03 electron. In our tests an imbalance of under 0.2 electron followed the gradient poorly.", "At In1, a coarser mesh of k-points may change the gradient by up to a quarter, or by 0.04 × 10²¹ V/m² where it is small.", "Where the asymmetry is near 1, Vzz's sign and axis say little.", "The remaining notes are on the crystal's structure and ground state.", "The crystal's relaxation moved far from the starting structure."]}, "run_times": {"this_property": ["r²SCAN+rVV10 single point with electric field gradients, 2 runs (4 atoms): 25 s (3,780 k-points) and 67 s (9,200 k-points) on 16 vCPUs (Intel Xeon).", "r²SCAN+rVV10 single point (4 atoms, 1,960 k-points): 6 s on 16 vCPUs (AMD EPYC).", "Together these used 26 vCPU-minutes."]}}